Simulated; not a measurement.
{"formula": "Ca3S2Cl2", "space_group": "C2/m", "property": "Bader charges", "method": {"name": "r²SCAN+rVV10, with Bader's analysis of the density", "program": "our DFT code", "known_error": "In our tests on over 100 crystals, our DFT code's and VASP's mean charges of an element differed by 0.01 e in the median, and by about 0.3 e at most, in perchlorates, where our DFT code's match a calculation with all the electrons."}, "notes": ["A Bader charge is not an oxidation state: in a salt it's usually smaller, and in an alloy it also counts how the atoms share the space.", "Our own script averages the atoms' charges, and gives any maximum of the density on a bond between two like atoms of a non-metal or metalloid to those atoms.", "The remaining notes are on the crystal's structure and ground state.", "The gap in r²SCAN+rVV10 is typically 20 to 30% too narrow, by our tests."], "values": {"mean_charges_e": {"Ca": 1.54, "S": -1.48, "Cl": -0.83}, "mean_basin_volumes_Å3": {"Ca": 13.3, "S": 36.2, "Cl": 33.5}}, "structure": {"cell": {"a": 13.365, "b": 3.983, "c": 7.075, "beta": 102.65}, "sites": [["Ca", "2a", 0, 0, 0], ["Ca", "4i", 0.2322, 0, 0.7585], ["S", "4i", 0.377, 0, 0.1091], ["Cl", "4i", 0.1445, 0, 0.3612]], "relaxed_in": "r²SCAN+rVV10", "starting_structure": "a calculated one from the Alexandria database"}, "ground_state": {"method": "r²SCAN+rVV10", "program": "our DFT code", "energy_above_hull_meV_per_atom": 64, "magnetic_order": "none"}, "notes_on_the_results": {"notes": ["The basins leave out 2% of the cell, where the density is under 0.001 electrons per bohr³."]}, "run_times": {"this_property": ["Our DFT code, r²SCAN+rVV10 single point with Bader charges (7 atoms, 225 k-points): 31 s on 4 vCPUs (Intel Xeon)."]}}